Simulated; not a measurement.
{"formula": "Ag2WO4", "space_group": "Pnnm", "property": "a calculation that gave no result", "of": "the paramagnet's gap, local moments and mass enhancement, from its d electrons' repulsion", "method": {"name": "DFT+DMFT, starting from the crystal as relaxed in r²SCAN", "program": "Quantum ESPRESSO 7.5", "settings": {"double_counting": "following", "kelvin": 600, "anion_u": true}, "in_general": "Dynamical mean-field theory solves open d shells' density–density repulsion by quantum Monte Carlo, without magnetic order, spin–orbit coupling or correlations between atoms. It starts from DFT, with a fixed U lowering anions' p levels. U is from linear response (±0.5 eV), and J 70% of the atom's. Gaps are mostly within 1 eV of measurement (Fe₂O₃'s is nearly doubled), γ within about threefold. Some Mott insulators stay metallic. Its bands are r²SCAN's, or PBEsol's if that loop fails, lets a d count run away or loses a high spin. In our tests its gaps on r²SCAN's and PBEsol's bands differed by up to about 0.8 eV, either way. On r²SCAN's its γ was lower in 9 of 10 metals, typically by 15%, and so further below measurement in 8. On r²SCAN's bands over a third of the high-spin oxides of Mn, Fe and Co didn't settle, and so got no values. On PBEsol's, the fluoride MnF₂'s gap is 2 to 4 eV too narrow. Quantum ESPRESSO gives the bands and U. TRIQS gives the orbitals and lattice sums, and w2dynamics the Monte Carlo, which TRIQS repeats. Our own scripts run the loop, fit the self-energy, and derive gaps, masses and γ."}, "notes": ["Its times may leave out other runs that it had begun."], "structure": {"cell": {"a": 6.169, "b": 10.136, "c": 12.125}, "sites": [["Ag", "2a", 0, 0, 0], ["Ag", "2c", 0, 0.5, 0], ["Ag", "4e", 0, 0, 0.2818], ["Ag", "8h", 0.0117, 0.2456, 0.1491], ["W", "4f", 0, 0.5, 0.3558], ["W", "4g", 0.4858, 0.7262, 0], ["O", "4g", 0.2961, 0.3896, 0], ["O", "4g", 0.3391, 0.916, 0], ["O", "8h", 0.1655, 0.6535, 0.3896], ["O", "8h", 0.1823, 0.1748, 0.3867], ["O", "8h", 0.1857, 0.4228, 0.2637]], "relaxed_in": "r²SCAN", "starting_structure": "a calculated one from the Materials Project"}, "notes_on_the_results": {"notes": ["In PBEsol without spin, the d shells of Ag1, Ag2, Ag3 and Ag4 have under 0.25 states in the nearest 1.5 eV of the filled bands or of the empty ones. That is this method's cut-off, so it finds no open shell to correlate."]}, "run_times": {"this_calculation": ["Quantum ESPRESSO, PBEsol ground state with its orbital projections (56 atoms): 3.4 min on 16 vCPUs (AMD EPYC)."]}}